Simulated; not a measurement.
{"formula": "Sr4Th3PuN8", "space_group": "R-3m", "property": "orbital make-up of the electronic states", "method": {"name": "r²SCAN, with Löwdin's projections of the states", "program": "our DFT code", "known_error": "In our tests on 61 crystals, our DFT code and VASP agreed within 0.05 eV on a centre and 1 point on a share nine times in ten, but another choice of orbitals often changes a share by 10 to 60% of itself, and typically moves a centre by 0.1 eV, or by 0.3 for an early metal's d and 0.7 for a metal's p."}, "notes": ["Our DFT code projects the states on free atoms' orbitals, made orthogonal by Löwdin's method, and our own script averages over energy, so counts and shares are approximate.", "A shell's centre is the mean energy of the middle 80% of its filled states, over all its element's atoms, and its marks are the means around their 10% and 90% points. Its count includes its share of the bonds, so a formally empty shell has one too.", "What a shell has below the lowest energy that is counted, as in the 2s bands of N, O and F, is left out, so its count can be short.", "Energies are from the valence-band top, and states are counted down to −12 eV. A shell may have gaps between its marks, so its centre is a mean and needn't be a level. Weight in a distant band can pull a mark far out, and the centre too.", "In reality the 5f states of Pu are much changed by spin–orbit coupling and by correlation, which are left out, so their figures are only a rough guide.", "The shares of the highest filled and the lowest empty state are means over any states that are degenerate with them. Those within 0.3 eV can differ, since a flatter band nearby can outweigh that state.", "In reality the 5f states of Th and Pu are much changed by spin–orbit coupling and by correlation, which are left out, so their figures are only a rough guide.", "The rest of the states lies in shells that aren't named, such as most elements' outer s, or in no orbital, as between the atoms. Most metals' empty p shells aren't projected on, so their neighbours' counts and shares take in part of that weight.", "The empty d shell of Sr is projected on for the shares, and not for the counts.", "The d shells of Sr, Th and Pu are wide enough to take in part of the neighbours' states, so their weight in the filled states can be too high.", "The f shell of Th is empty in the free atom, so its count is mixed in from other states, and its weight in the filled states depends much on the projection.", "These states are calculated without spin–orbit coupling, which would split Th 5f and Th 6d.", "The remaining notes are on the crystal's structure and ground state.", "A partly filled 5f shell has several states in r²SCAN, and a calculation can end in one that is up to 0.1 eV per atom above the lowest, with another gap and another ranking of the magnetic orders.", "r²SCAN puts the filled 5f levels of plutonium too high and the empty ones too low, so the real gap may be much wider than r²SCAN's.", "With spin–orbit coupling a gap in r²SCAN is usually too narrow, so it needn't be nearer the real one than the gap without.", "r²SCAN can choose the wrong magnetic order, or give one to a crystal that really has none."], "caution": "The crystal's structure or ground state is in some doubt; see the notes after the results.", "structure": {"cell": {"a": 7.382, "c": 18.185}, "sites": [["Sr", "3a", 0, 0, 0], ["Sr", "9e", 0.5, 0, 0], ["Th", "9d", 0.5, 0, 0.5], ["Pu", "3b", 0, 0, 0.5], ["N", "6c", 0, 0, 0.2369], ["N", "18h", 0.1635, 0.8365, 0.5695]], "relaxed_in": "r²SCAN", "starting_structure": "a calculated one from the Alexandria database"}, "values": {"filled_shells": {"Th 6d": {"electrons_per_atom": 1.8, "centre_eV": -2.43, "lower_mark_eV": -4.0, "upper_mark_eV": -1.3}, "Th 5f": {"electrons_per_atom": 0.6, "centre_eV": -1.66, "lower_mark_eV": -5.2, "upper_mark_eV": -0.8}, "Pu 6d": {"electrons_per_atom": 1.7, "centre_eV": -2.41, "lower_mark_eV": -5.0, "upper_mark_eV": -1.2}, "Pu 5f": {"electrons_per_atom": 4.9, "centre_eV": -1.35, "lower_mark_eV": -2.5, "upper_mark_eV": -0.5}, "N 2p": {"electrons_per_atom": 4.2, "centre_eV": -1.92, "lower_mark_eV": -3.1, "upper_mark_eV": -0.9}}, "shares_within_0.3_eV_of_the_valence_band_top_percent": {"N 2p": 48, "Pu 5f": 34, "Th 5f": 6, "Sr 4d": 4, "Th 6d": 3, "Pu 6d": 1, "the rest": 4}, "shares_within_0.3_eV_of_the_conduction_band_bottom_percent": {"Pu 5f": 69, "Sr 4d": 11, "Th 6d": 8, "N 2p": 7, "Th 5f": 2, "Pu 6d": 1, "the rest": 2}, "shares_of_the_highest_filled_state_percent": {"N 2p": 62, "Pu 5f": 24, "Th 5f": 9, "the rest": 5}, "shares_of_the_lowest_empty_state_percent": {"Sr 4d": 56, "Th 6d": 32, "Pu 6d": 7, "N 2p": 3, "the rest": 2}, "other_spins_edge_below_the_valence_band_top_eV": 0.5, "other_spins_edge_above_the_conduction_band_bottom_eV": 0.06, "top_and_bottom_have_opposite_spins": false}, "ground_state": {"method": "r²SCAN", "program": "our DFT code", "energy_above_hull_meV_per_atom": 18, "magnetic_order": "ferromagnetic", "kind_of_order_is_decided_in_this_method": false}, "notes_on_the_results": {"notes": ["The remaining notes are on the crystal's structure and ground state.", "The ground state's moments on plutonium are the spins alone, without the orbital moments that spin–orbit coupling brings. The real moments on plutonium, and their order, may be quite different, or they may vanish.", "The magnetic order is undecided, since the lowest states are too close to rank with confidence.", "The gap depends on the order: in r²SCAN and on the same k-points, another state, with opposed spins and no net moment, has a gap that is 0.18 eV wider.", "A distortion to a lower symmetry shifts atoms by up to 0.04 Å, which is averaged out in the structure that is given."]}, "run_times": {"this_property": ["Our DFT code, r²SCAN single point with density of states, 2 runs (32 atoms, 75 k-points, 405-point k-mesh for the density of states, spin-polarised): 4.2 to 8.4 min each on 16 vCPUs.", "Of these, the runs added for the analysis of the shells (methods run: r²SCAN) used 67 vCPU-minutes.", "Of these, the runs added for the analysis of the band edges (methods run: r²SCAN) used 2.2 vCPU-hours.", "A calculation may also rest on runs that weren't added for it."]}}